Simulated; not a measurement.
{"formula": "CsV2I8", "space_group": "P-1", "property": "Bader charges", "method": {"name": "r²SCAN+U+rVV10 (U = 1 eV on V), with Bader's analysis of the density", "program": "our DFT code", "known_error": "In our tests on over 100 crystals, our DFT code's and VASP's mean charges of an element differed by 0.01 e in the median, and by about 0.3 e at most, in perchlorates, where our DFT code's match a calculation with all the electrons."}, "notes": ["Sites are numbered by element in the order of the structure's list, and are given only where an element's atoms differ by 0.05 e or more.", "A Bader charge is not an oxidation state: in a salt it's usually smaller, and in an alloy it also counts how the atoms share the space.", "Our own script averages the atoms' charges, and gives any maximum of the density on a bond between two like atoms of a non-metal or metalloid to those atoms.", "Electrons between the atoms, as in an electride, count as an atom's unless the density has a maximum there.", "The values leave out spin–orbit coupling.", "The remaining notes are on the crystal's structure and ground state.", "r²SCAN+U+rVV10 can choose the wrong magnetic order, or give one to a crystal that really has none.", "With a U, an order of the d orbitals can distort a crystal far more than it really does."], "caution": "The crystal's structure or ground state is in some doubt; see the notes after the results.", "structure": {"cell": {"a": 7.226, "b": 7.264, "c": 10.481, "alpha": 76.18, "beta": 82.92, "gamma": 60.2}, "sites": [["Cs", "1a", 0, 0, 0], ["V", "2i", 0.3376, 0.417, 0.745], ["I", "2i", 0.0075, 0.7808, 0.6694], ["I", "2i", 0.3198, 0.5639, 0.3244], ["I", "2i", 0.3294, 0.3288, 0.9982], ["I", "2i", 0.3408, 0.1073, 0.6686]], "relaxed_in": "r²SCAN+U+rVV10 (U = 1 eV on V)", "starting_structure": "a calculated one from the Alexandria database"}, "values": {"mean_charges_e": {"Cs": 0.84, "V": 1.4, "I": -0.46}, "charges_of_unlike_sites_e": {"I1": -0.43, "I2": -0.46, "I3": -0.5, "I4": -0.44}, "mean_basin_volumes_Å3": {"Cs": 41.3, "V": 12.7, "I": 49.5}}, "ground_state": {"method": "r²SCAN+U+rVV10", "program": "our DFT code", "energy_above_hull_meV_per_atom": 108, "magnetic_order": "ferromagnetic"}, "notes_on_the_results": {"notes": ["The remaining notes are on the crystal's structure and ground state.", "The crystal's relaxation began in space group C2/m with 11 atoms in the primitive cell, and didn't keep that symmetry.", "The ground state's Fermi level lies about 0.3 eV below a gap of about 1.1 eV, with 1 hole between them for every 11 atoms.", "The crystal comes out as a metal with its U, which suits insulators: a U favours moments, and an order of charges or orbitals that would open a gap can be missed."]}, "run_times": {"this_property": ["Our DFT code, r²SCAN+U+rVV10 single point with Bader charges (44 atoms, 64 k-points, spin-polarised): 26 min on 32 vCPUs (Intel Xeon)."]}}